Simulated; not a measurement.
{"formula": "Sc2S3", "space_group": "Fddd", "property": "point defect", "of": {"defect": "Gd on Sc's site", "site": ["Sc", "16g", 0.125, 0.125, 0.3775]}, "method": {"name": "HSE06 supercell at one k-point, with the atoms held where r²SCAN left them after a search in PBEsol, and corrected for its size, with the 4f electrons of Gd held in the core, as many as Gd³⁺ has", "program": "VASP 6.6.1, with our DFT code for the band gap and the permittivities, and pydefect 0.10.1 for the correction", "known_error": "This sort of defect wasn't checked systematically, but donors' levels deeper than 0.1 eV were 0.3 eV from measured ones on average, and anion vacancies' 0.5 eV; any level at which the 4f shell of Gd gains or loses an electron is missing, and so is any charge that needs one."}, "notes": ["VASP then ran HSE06 on one of the defect's structures and on the perfect cell, with the atoms held. Those are the states that were stable in r²SCAN or might become so, and the hybrid hasn't tested any other charge. The valence-band top is the perfect cell's highest level, moved by r²SCAN's step from its k-point to the true top, and the gap of 2.0 eV is HSE06's by our DFT code.", "The 4f electrons of Gd are held in the core, so any band edge, level or trapping that they would bring is left out.", "An electron that might trap itself beside it wasn't sought. Only the nearest neighbours are listed, so longer bonds may be left out.", "The remaining notes are on the crystal's structure and ground state.", "The gap in r²SCAN is typically 20 to 30% too narrow, by our tests."], "values": {"host_band_gap_eV": 1.99, "stable_charges": [0], "transition_levels": []}, "structure": {"origin_choice": 2, "cell": {"a": 7.414, "b": 10.418, "c": 22.121}, "sites": [["Sc", "16g", 0.125, 0.125, 0.0414], ["Sc", "16g", 0.125, 0.125, 0.3775], ["S", "16e", 0.3654, 0.125, 0.125], ["S", "32h", 0.1166, 0.3702, 0.2056]], "relaxed_in": "r²SCAN", "starting_structure": "a calculated one from the Materials Project"}, "ground_state": {"method": "r²SCAN", "program": "our DFT code", "energy_above_hull_meV_per_atom": 0, "magnetic_order": "none"}, "notes_on_the_results": {"notes": ["Charges from +2 to −2 were calculated, in a supercell of 60 atoms whose images lie 10.4 Å apart. There, at one mean-value k-point, away from Γ, VASP relaxed 15 defect structures with PBEsol, and then, with r²SCAN, the best at each charge that the defect held. A relaxation stops, often at its first step in the second functional, once it is predicted to gain under 4 meV more in the first or 8 meV in the second, and that gain is counted. One that runs out of steps may have up to 50 meV left. The size correction (after Kumagai and Oba) uses a static permittivity of 19 to 20 by axis. Of two sites it is on the one that is lowest at a charge of 0, by 0.19 eV in PBEsol. Its other charges were started only there, and on another site its levels may differ.", "The defect is neutral at every Fermi level, with no level found in the gap. No positive state was found to be stable in the gap. No negative state was found to be stable in the gap.", "Counting from the valence-band top, the study from r²SCAN's energies, in the same gap, has no level in the gap.", "At a charge of 0, it has 6 S at 2.68 to 2.72 Å, where Sc had 6 S at 2.57 to 2.61 Å."]}, "run_times": {"this_property": ["Our DFT code, r²SCAN single point (20 atoms, 24 k-points): 10 s on 4 vCPUs (AMD EPYC).", "Our DFT code, HSE06 single point (20 atoms, 48 k-points): 1.7 min on 32 vCPUs (AMD EPYC).", "Our DFT code, r²SCAN single point with band energies (20 atoms, 63 k-points, bands at 4 k-points): 13 s on 4 vCPUs (AMD EPYC).", "Our DFT code, r²SCAN DFPT Γ-point phonons, permittivity and Born charges with their ground state (20 atoms, 48 k-points, further k-points of its own for the field's response): 70 s on 16 vCPUs (AMD EPYC).", "pydefect, finite-size charge corrections, 16 runs: 2 to 4 s each on 4 vCPUs (AMD EPYC), summing to 44 s.", "Its runs, timed or not, include those on the perfect crystal, and the semilocal search for the defect's structures."]}}